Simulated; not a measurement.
{"material": "amorphous SiO₂/largely crystalline HfO₂ with an oxide layer of 75% Zr and 25% Pr", "family": "dipole layers between amorphous silica and largely crystalline hafnia", "design": {"dopant": "Pr", "codopant": "Zr", "share": 75}, "added_cations_1e14_per_cm2": {"Pr": 1.81, "Zr": 5.44}, "method": "Learned potentials made this structure. NEP89 quenched the two films, and PET-MAD relaxed them, and then, with every mass set to 25 u, melted the middle of the stack at 5000 K, held it at 3200 K for 4.5 ps, cooled it to 1400 K in 9 ps and then to 100 K, and relaxed it. r²SCAN in our DFT code at 500 eV (PAW, Γ point, dipole correction) then relaxed it for up to 12 steps, towards 0.12 eV/Å. Atoms tagged 0 stayed where the potentials put them, and those tagged 2 moved as one body. The undoped stacks' and crystalline oxides' values were calculated beforehand in our DFT code, with the same PAW files. A threshold shift is the vacuum step of a blank, which is the same stack with a layer of HfO₂, less this stack's. The learned potential is poor for open 4f shells, so it melted La in place of Pr, and only the DFT relaxation tells the two apart. There Pr is trivalent, with its 4f electrons held in the core, so their levels are left out of the gap.", "check_against_measurements": "This method missed its check: for six elements, differences between mean shifts were 0.32 V off, where 0.25 was allowed and predicting no change gives 0.44. That supports a large change's direction, and not its size. The other quantities are unchecked. No measured shift was compared for Pr. No measured shift was compared for Zr.", "limits": "There is no silicon channel, gate metal or fixed charge, and the layer was put at the interface by hand. The potentials have no explicit long-range electrostatics. PET-MAD's energies favour large dipoles more than r²SCAN's do, so it probably exaggerates differences between layers. The slab's free faces can set its gap. The melt's height is fixed by an assumed volume for each oxide, which the added thickness mostly repeats.", "note": "This is one small glass. Its step scatters from glass to glass by 0.6 to 1.2 V, depending on the layer, so only the mean of many is a prediction. A state's shares are as our DFT code divides it among the atoms, and another division would give other shares.", "caution": "Some of these results are doubtful; see the notes after them.", "zero_of_the_shifts": "The blank only adds HfO₂ to HfO₂, which should shift nothing, yet its vacuum step lies 0.26 ± 0.05 V from that of the stack with no layer, for an unknown cause. So the zero of these shifts is unsure by about that much, and those from the blank were mostly more negative than the measured ones.", "threshold_shift_of_all_cells_V": {"mean": -0.261, "standard_error": 0.068, "cells": 128, "mean_from_the_stack_with_no_layer": 0.004}, "r2SCAN": {"vacuum_step_hafnia_less_silica_eV": -1.838, "slab_gap_eV": 4.198, "highest_filled_state_shares": {"Si": 0.01, "O": 0.95, "Hf": 0.01, "Zr": 0.02, "Pr": 0.0}, "lowest_empty_state_shares": {"Si": 0.0, "O": 0.4, "Hf": 0.59, "Zr": 0.0, "Pr": 0.0}, "threshold_shift_V": -0.183, "largest_force_left_eV_per_angstrom": 0.077, "dopants": {"Pr": {"effective_coordination_number": 6.33, "oxygen_bond_angstrom": 2.492, "share_of_its_oxygens_on_Si": 0.42, "share_of_its_oxygens_on_Hf": 0.33}, "Zr": {"effective_coordination_number": 5.23, "oxygen_bond_angstrom": 2.089, "share_of_its_oxygens_on_Si": 0.4, "share_of_its_oxygens_on_Hf": 0.44}}, "Si_O_Si_bridges": 43, "oxygens_on_one_Si": 10, "O_O_bonds": 0}, "structure_from_the_learned_potentials": {"cell_angstrom": [10.5, 10.5, 29.0], "elements": "Si O O Si O O Si O O O O O O O O O O O Si Si O Si O O O O Si Si O O Si O O Si Si O Si O Si Si O O O O Si Si O O O O O O O Si Si O O O Si Si Si O O Si O O O Si O O O Si O Hf Hf O Hf O O O Hf O O Hf O O O O O O Hf Hf Hf O O O O Hf O Hf Hf O O Hf Hf O O Hf O Hf Hf O Hf O Hf O Hf O O O O O Hf O O Hf O O O Hf O O O O O O O O O O O Hf O Hf O O O Zr Zr Zr O O O O Zr Pr Pr O O O O Zr O O Zr O O", "tags": "11011001011100100110111101100100010001010000011110010010001101101000101011122212211221222112121122221112122112222112111122112212112121122122111211111111111111111111111", "positions_angstrom": [[1.749, 9.52, 11.91], [3.451, 6.737, 9.858], [6.627, 9.704, 5.5], [9.166, 2.432, 12.134], [6.708, 6.183, 12.339], [6.718, 4.893, 7.693], [4.509, 2.993, 8.406], [5.889, 2.927, 9.243], [7.6, 8.615, 7.791], [7.606, 2.182, 11.827], [4.044, 5.935, 12.297], [6.75, 9.78, 10.033], [5.556, 5.339, 5.356], [1.045, 4.351, 6.017], [4.208, 10.0, 10.055], [8.348, 3.036, 8.357], [1.243, 9.675, 5.63], [7.504, 4.689, 10.276], [0.258, 6.066, 11.295], [0.204, 8.68, 6.407], [2.747, 8.22, 11.98], [5.496, 9.646, 11.036], [2.517, 0.371, 12.354], [0.524, 7.262, 10.217], [4.457, 6.346, 7.476], [7.362, 1.261, 17.545], [3.845, 7.263, 11.323], [7.862, 9.688, 6.576], [9.864, 2.401, 6.32], [0.768, 4.744, 10.524], [4.021, 10.445, 8.516], [7.293, 3.114, 5.908], [2.915, 6.08, 5.383], [0.771, 3.192, 10.022], [3.371, 5.82, 8.538], [4.822, 3.277, 6.827], [7.117, 3.914, 8.937], [9.194, 9.148, 9.945], [1.555, 5.878, 6.272], [7.683, 6.086, 11.063], [3.652, 4.265, 8.956], [3.831, 10.454, 5.396], [1.917, 5.953, 7.854], [3.85, 1.557, 8.606], [6.113, 4.17, 6.355], [2.827, 1.942, 12.02], [7.425, 7.213, 9.953], [4.956, 2.063, 17.877], [5.83, 10.447, 12.392], [1.891, 1.73, 6.249], [5.171, 9.845, 7.534], [2.01, 2.445, 10.721], [8.015, 0.734, 7.065], [0.844, 2.901, 6.753], [5.446, 5.561, 13.109], [9.223, 9.119, 5.898], [2.683, 10.059, 7.68], [0.941, 3.118, 8.367], [0.216, 8.743, 9.618], [7.746, 8.692, 9.409], [2.395, 0.167, 6.194], [0.847, 6.269, 12.824], [5.044, 5.943, 14.634], [8.362, 2.306, 6.886], [1.24, 9.735, 10.37], [4.749, 7.971, 5.477], [0.517, 7.113, 6.015], [4.431, 6.442, 5.862], [9.178, 6.139, 11.641], [0.293, 8.938, 8.014], [9.955, 2.51, 10.706], [5.069, 9.499, 5.935], [3.528, 3.982, 16.183], [6.323, 1.943, 19.455], [8.896, 0.186, 18.407], [3.62, 9.09, 21.824], [4.737, 7.341, 22.113], [6.102, 0.338, 23.586], [0.003, 5.593, 17.917], [3.618, 5.595, 21.825], [4.735, 0.34, 22.111], [7.934, 5.883, 18.339], [5.266, 9.778, 17.731], [7.401, 9.084, 23.214], [3.62, 2.092, 21.823], [10.185, 7.414, 19.872], [8.87, 5.587, 21.825], [6.146, 2.084, 21.627], [8.545, 0.334, 23.636], [9.836, 9.584, 15.196], [9.243, 7.316, 17.687], [2.152, 9.088, 23.218], [1.103, 5.755, 19.61], [3.296, 3.842, 23.637], [5.0, 3.759, 19.971], [7.489, 3.59, 19.275], [8.545, 3.833, 23.635], [4.735, 3.843, 22.111], [8.55, 7.336, 23.642], [7.397, 2.084, 23.212], [3.527, 0.323, 18.196], [5.234, 5.101, 17.794], [3.202, 0.304, 16.061], [2.15, 2.091, 23.213], [1.28, 9.693, 16.039], [0.854, 3.841, 23.587], [8.872, 9.084, 21.824], [1.179, 9.01, 19.504], [10.378, 9.234, 17.765], [9.989, 7.336, 22.116], [9.985, 3.836, 22.112], [0.901, 9.079, 21.634], [7.4, 5.585, 23.214], [10.214, 0.299, 19.971], [6.204, 9.175, 19.424], [3.301, 7.343, 23.644], [1.015, 2.1, 19.481], [5.523, 7.31, 19.836], [2.194, 0.361, 19.764], [4.906, 0.344, 19.968], [6.148, 9.082, 21.63], [6.108, 7.336, 23.587], [3.761, 3.711, 18.195], [2.236, 4.067, 19.43], [6.104, 3.839, 23.585], [2.149, 5.591, 23.217], [2.317, 9.262, 17.797], [0.896, 2.084, 21.629], [7.311, 1.573, 14.636], [9.13, 4.018, 18.151], [6.148, 5.586, 21.629], [2.381, 2.088, 17.876], [0.898, 5.585, 21.631], [10.248, 3.856, 19.975], [1.511, 7.877, 15.216], [3.296, 0.342, 23.636], [8.869, 2.083, 21.821], [7.889, 8.792, 18.351], [0.858, 7.335, 23.592], [0.854, 0.34, 23.587], [7.512, 0.331, 19.889], [6.278, 5.443, 19.435], [8.459, 8.476, 13.18], [9.986, 0.335, 22.112], [9.982, 2.054, 18.117], [2.488, 2.741, 13.407], [9.304, 6.995, 15.798], [8.349, 10.226, 14.035], [5.949, 1.958, 12.892], [2.668, 2.236, 15.361], [8.651, 3.695, 16.225], [9.475, 3.693, 13.14], [2.27, 7.305, 19.604], [4.377, 2.166, 11.713], [9.975, 2.809, 14.876], [2.44, 5.729, 14.558], [6.085, 4.073, 15.7], [1.061, 3.89, 15.279], [9.636, 1.257, 13.211], [4.865, 1.974, 14.916], [0.835, 1.225, 15.507], [5.995, 0.586, 16.094], [5.221, 8.081, 11.364], [5.845, 4.004, 13.322], [10.078, 7.731, 14.003], [6.917, 9.618, 15.354], [0.569, 9.149, 12.898]]}, "structure_after_r2SCAN": {"cell_angstrom": [10.5, 10.5, 29.0], "elements": "Si O O Si O O Si O O O O O O O O O O O Si Si O Si O O O O Si Si O O Si O O Si Si O Si O Si Si O O O O Si Si O O O O O O O Si Si O O O Si Si Si O O Si O O O Si O O O Si O Hf Hf O Hf O O O Hf O O Hf O O O O O O Hf Hf Hf O O O O Hf O Hf Hf O O Hf Hf O O Hf O Hf Hf O Hf O Hf O Hf O O O O O Hf O O Hf O O O Hf O O O O O O O O O O O Hf O Hf O O O Zr Zr Zr O O O O Zr Pr Pr O O O O Zr O O Zr O O", "tags": "11011001011100100110111101100100010001010000011110010010001101101000101011122212211221222112121122221112122112222112111122112212112121122122111211111111111111111111111", "positions_angstrom": [[1.788, 9.496, 12.053], [3.335, 6.758, 9.842], [6.627, 9.704, 5.5], [9.046, 2.178, 11.878], [6.672, 6.18, 12.354], [6.718, 4.893, 7.693], [4.509, 2.993, 8.406], [5.888, 2.933, 9.236], [7.6, 8.615, 7.791], [7.5, 2.029, 11.488], [4.017, 5.862, 12.193], [6.704, 9.75, 9.965], [5.556, 5.339, 5.356], [1.045, 4.351, 6.017], [4.153, 9.952, 10.044], [8.348, 3.036, 8.357], [1.243, 9.675, 5.63], [7.486, 4.695, 10.28], [0.192, 5.975, 11.164], [0.204, 8.68, 6.407], [2.835, 8.246, 12.02], [5.463, 9.553, 10.953], [2.473, 0.427, 12.408], [0.348, 7.177, 10.09], [4.457, 6.346, 7.476], [7.056, 0.91, 17.098], [3.824, 7.226, 11.29], [7.862, 9.688, 6.576], [9.864, 2.401, 6.32], [0.632, 4.625, 10.452], [4.021, 10.445, 8.516], [7.293, 3.114, 5.908], [2.915, 6.08, 5.383], [0.691, 3.085, 9.955], [3.371, 5.82, 8.538], [4.822, 3.277, 6.827], [7.117, 3.914, 8.937], [9.173, 9.239, 9.9], [1.555, 5.878, 6.272], [7.663, 6.078, 11.088], [3.652, 4.265, 8.956], [3.831, 10.454, 5.396], [1.917, 5.953, 7.854], [3.85, 1.557, 8.606], [6.113, 4.17, 6.355], [2.798, 1.951, 11.877], [7.519, 7.207, 9.965], [4.704, 1.789, 17.422], [5.826, 10.314, 12.319], [1.891, 1.73, 6.249], [5.171, 9.845, 7.534], [1.941, 2.333, 10.594], [8.015, 0.734, 7.065], [0.844, 2.901, 6.753], [5.394, 5.471, 13.034], [9.223, 9.119, 5.898], [2.683, 10.059, 7.68], [0.941, 3.118, 8.367], [0.164, 8.724, 9.615], [7.754, 8.692, 9.393], [2.395, 0.167, 6.194], [0.883, 6.227, 12.611], [4.916, 5.725, 14.548], [8.362, 2.306, 6.886], [1.133, 9.605, 10.566], [4.749, 7.971, 5.477], [0.517, 7.113, 6.015], [4.431, 6.442, 5.862], [9.155, 6.017, 11.726], [0.293, 8.938, 8.014], [9.9, 2.291, 10.508], [5.069, 9.499, 5.935], [3.28, 3.714, 15.843], [6.07, 1.61, 18.982], [8.622, -0.139, 17.917], [3.356, 8.778, 21.339], [4.473, 7.029, 21.628], [5.838, 0.026, 23.101], [-0.282, 5.324, 17.441], [3.354, 5.283, 21.34], [4.471, 0.028, 21.626], [7.682, 5.612, 17.929], [4.991, 9.45, 17.269], [7.137, 8.772, 22.729], [3.356, 1.78, 21.338], [9.925, 7.095, 19.429], [8.606, 5.275, 21.34], [5.882, 1.772, 21.142], [8.281, 0.022, 23.151], [9.458, 9.297, 14.948], [8.977, 7.032, 17.184], [1.888, 8.776, 22.733], [0.831, 5.476, 19.127], [3.032, 3.53, 23.152], [4.737, 3.445, 19.527], [7.189, 3.29, 18.785], [8.281, 3.521, 23.15], [4.471, 3.531, 21.626], [8.286, 7.024, 23.157], [7.133, 1.771, 22.727], [3.261, 0.011, 17.735], [4.943, 4.833, 17.408], [3.104, 0.043, 15.598], [1.885, 1.778, 22.728], [1.007, 9.372, 15.471], [0.589, 3.529, 23.102], [8.608, 8.772, 21.339], [0.911, 8.712, 19.005], [10.093, 8.883, 17.357], [9.725, 7.024, 21.631], [9.721, 3.523, 21.627], [0.636, 8.767, 21.149], [7.136, 5.273, 22.729], [9.94, 0.011, 19.479], [5.943, 8.858, 18.938], [3.037, 7.031, 23.159], [0.732, 1.78, 18.988], [5.241, 7.013, 19.386], [1.924, 0.054, 19.304], [4.644, 0.036, 19.485], [5.884, 8.77, 21.145], [5.844, 7.024, 23.102], [3.5, 3.411, 17.822], [1.932, 3.759, 18.99], [5.839, 3.527, 23.1], [1.885, 5.279, 22.732], [2.032, 9.016, 17.284], [0.632, 1.772, 21.144], [7.125, 1.354, 14.352], [8.855, 3.76, 17.743], [5.883, 5.274, 21.144], [2.134, 1.785, 17.422], [0.634, 5.272, 21.146], [9.966, 3.537, 19.503], [1.063, 7.342, 15.133], [3.032, 0.03, 23.151], [8.605, 1.771, 21.336], [7.608, 8.467, 17.864], [0.594, 7.023, 23.107], [0.59, 0.028, 23.102], [7.262, 0.002, 19.423], [6.023, 5.158, 18.993], [8.535, 8.386, 12.631], [9.722, 0.023, 21.627], [9.711, 1.756, 17.599], [2.46, 2.901, 13.157], [8.822, 6.652, 15.284], [8.047, 9.962, 13.661], [5.897, 1.889, 12.629], [2.456, 1.976, 15.008], [8.334, 3.456, 15.851], [9.356, 3.408, 12.91], [2.005, 7.007, 19.061], [4.329, 2.056, 11.466], [9.731, 2.48, 14.642], [2.295, 5.397, 14.35], [5.89, 3.723, 15.473], [0.803, 3.558, 15.052], [9.426, 0.948, 12.91], [4.667, 1.801, 14.534], [0.651, 0.929, 15.106], [5.634, 0.254, 15.64], [5.235, 7.978, 11.231], [5.819, 3.909, 13.091], [9.854, 7.406, 13.744], [6.552, 9.303, 14.845], [0.852, 9.112, 13.302]]}, "notes_on_the_results": {"known_limit": "Where our DFT code holds a lanthanide's 4f shell in the core, it uses pslibrary's PAW files with an added f projector. That projector was set by agreement with VASP, so a repeat in VASP isn't wholly independent. "}, "run_times": ["melt and quench of 2 cells with the learned potential PET-MAD, 64 runs (167 atoms): 2,138 to 7,939 s each on 4 vCPUs (AMD EPYC, Intel Xeon).", "r²SCAN relaxation in our DFT code, 128 runs (167 atoms): 136 to 1,283 s each on 16 vCPUs (AMD EPYC, Intel Xeon).", "HSE06 single point in our DFT code, 4 runs (167 atoms): 531 to 1,352 s each on 16 vCPUs (AMD EPYC, Intel Xeon)."]}